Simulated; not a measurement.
{"formula": "Cu2MgSiSe3S", "space_group": "Cm", "property": "point defect", "of": {"defect": "Se vacancy", "site": ["Se", "2a", 0.6395, 0, 0.2252]}, "method": {"name": "HSE06 supercell at one k-point, with the atoms held where r²SCAN left them after a search in PBEsol, and corrected for its size", "program": "VASP 6.6.1, with our DFT code for the band gap and the permittivities, and pydefect 0.10.1 for the correction", "known_error": "Seven anion vacancies' levels were 0.5 eV from measured ones on average."}, "notes": ["The remaining notes are on the crystal's structure and ground state.", "r²SCAN puts Cu's and Ag's filled d levels too high, so such a compound's gap is typically 0.6 to 1.1 eV too narrow, and can close."], "caution": "Some of these results are doubtful; see the notes after them.", "structure": {"cell": {"a": 7.922, "b": 7.937, "c": 6.629, "beta": 126.18}, "sites": [["Cu", "4b", 0, 0.2359, 0], ["Mg", "2a", 0.4812, 0, 0.4739], ["Si", "2a", 0.9988, 0, 0.4828], ["Se", "2a", 0.6395, 0, 0.2252], ["Se", "4b", 0.1235, 0.2298, 0.7423], ["S", "2a", 0.0955, 0, 0.2384]], "relaxed_in": "r²SCAN", "starting_structure": "a calculated one from the Open Quantum Materials Database"}, "values": {"host_band_gap_eV": 2.22, "stable_charges": [2, 0, -1, -2], "transition_levels": [{"charges": "+2/0", "above_valence_band_eV": 0.51, "below_conduction_band_eV": 1.71}, {"charges": "0/-1", "above_valence_band_eV": 1.78, "below_conduction_band_eV": 0.44}, {"charges": "-1/-2", "above_valence_band_eV": 1.97, "below_conduction_band_eV": 0.25}]}, "ground_state": {"method": "r²SCAN", "program": "our DFT code", "energy_above_hull_meV_per_atom": 20, "magnetic_order": "none"}, "notes_on_the_results": {"notes": ["Charges from +2 to −2 were calculated, in a supercell of 48 atoms whose images lie 10.3 Å apart. There, at one mean-value k-point, away from Γ, VASP relaxed 17 defect structures with PBEsol, and then, with r²SCAN, the best at each charge that the defect held. A relaxation stops, often at its first step in the second functional, once it is predicted to gain under 4 meV more in the first or 8 meV in the second, and that gain is counted. One that runs out of steps may have up to 50 meV left. The size correction (after Kumagai and Oba) uses a static permittivity of 8.8 to 9.1 by axis. Of two sites it is on the one that is lowest at a charge of +2, by 0.12 eV in PBEsol. Its other charges were started only there, and on another site its levels may differ.", "VASP then ran HSE06 on five of the defect's structures and on the perfect cell, with the atoms held. Those are the states that were stable in r²SCAN or might become so, and the hybrid hasn't tested any other charge. The valence-band top is the perfect cell's highest level, moved by r²SCAN's step from its k-point to the true top, and the gap of 2.2 eV is HSE06's by our DFT code.", "As the Fermi level rises through the gap, the defect's charge goes from +2 to 0, then −1, then −2. (+2/0) lies 0.51 eV above the valence-band top and 1.71 eV below the conduction-band bottom. It takes more than one electron at once (negative U), and there the charge +1 lies 0.19 eV higher. (0/−1) lies 1.78 eV above the valence-band top and 0.44 eV below the conduction-band bottom. (−1/−2) lies 1.97 eV above the valence-band top and 0.25 eV below the conduction-band bottom.", "Counting from the valence-band top, the study from r²SCAN's energies, in the same gap, has (+2/0) at 0.49 eV; (0/−1) at 1.62 eV; (−1/−2) at 1.89 eV.", "At a charge of +2, one Mg atom nearby moves 1.3 Å away from the site, and then has 1 S at 2.43 Å, 2 Se at 2.54 Å and 1 Cu at 2.96 Å. At a charge of 0, one Cu atom nearby moves 1.0 Å towards the site, and then has 1 Si at 2.43 Å, 1 S at 2.46 Å, 2 Se at 2.63 to 2.81 Å and 1 Mg at 3.13 Å, while one other Cu atom moves 0.6 Å away from the site. At a charge of −1, with one unpaired electron and 54% of the atoms' spin on two Cu and one Si, one Cu atom nearby moves 1.9 Å, into the empty site, and then has 1 Si at 2.31 Å, 1 Cu at 2.47 Å and 1 Mg at 2.66 Å. At a charge of −2, one Cu atom nearby moves 2.2 Å, into the empty site, and then has 1 Si at 2.23 Å, 1 Cu at 2.34 Å and 1 Mg at 2.55 Å.", "That near the conduction-band bottom, and at so high a charge, (−1/−2) may not lie in the gap at all, given the error of the correction for the cell's size.", "At a charge of −1 and −2 it has in effect become Cu on Se's site beside a vacancy of Cu. No barrier to that change was calculated, so a plain vacancy may persist, with other levels. Only the nearest neighbours are listed, so longer bonds may be left out.", "The charge −1 is stable by only 0.09 eV, which is within this method's error, so it may not be stable at all."]}, "run_times": {"this_property": ["Our DFT code, r²SCAN single point (8 atoms, 60 k-points): 13 s on 4 vCPUs (AMD EPYC).", "Our DFT code, HSE06 single point with band energies (8 atoms, 100 k-points, bands at 3 k-points): 94 s on 16 vCPUs (AMD EPYC).", "Our DFT code, r²SCAN single point with band energies (8 atoms, 5×5×5 k-mesh, bands at 4 k-points): 16 s on 4 vCPUs (AMD EPYC).", "Our DFT code, r²SCAN DFPT Γ-point phonons, permittivity and Born charges with their ground state (8 atoms, 128 k-points, further k-points of its own for the field's response): 67 s on 16 vCPUs (AMD EPYC).", "pydefect, finite-size charge corrections, 20 runs: 2 to 3 s each on 4 vCPUs, summing to 41 s.", "Its runs, timed or not, include those on the perfect crystal, and the semilocal search for the defect's structures."]}}